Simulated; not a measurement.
{"film": "amorphous In–Ga–Zn oxide (In:Ga:Zn = 2:2:1)", "atoms_in_a_cell": {"In": 28, "Ga": 28, "Zn": 14, "O": 98}, "method": "Plane-wave PAW calculations in our DFT code, on periodic amorphous cells of about 72 metal atoms, which a learned potential quenched and r²SCAN relaxed. The other methods are single points there, and the nuclei are at rest. DD-PBE0 has 1/ε∞ of exact exchange, and HISS is a double range-separated hybrid. DD-RSH-CAM has Thomas and Fermi's range here, counting the d shells, which isn't fitted to ε(q) as the published method's is. In the gaps that share is 0.278 and that range 1.28 Å⁻¹, while for ε∞ DD-PBE0's share is 1.11 over r²SCAN's ε∞ of the cell. The structures are from the one k-point (¼, ¼, ¼), and the levels and masses from a 2×2×2 mesh that includes Γ. Permittivities are by perturbation theory, with the field on a shifted 2×2×2 mesh. The middle of the smooth cutoff is at 540 eV, or 510 in the hybrids and 570 in TASK, and the ageing's trials were at 330.", "film's_making": "The film is modelled by 8 cubic, periodic and stoichiometric cells of 168 atoms, with no surface and no hydrogen of their own. A learned potential cooled each from a melt, at 10 K/ps from 1,900 to 700 K, at no pressure. r²SCAN relaxed the cells to zero pressure, though a cube keeps a shear stress of about 1 GPa, and aged them: it put a vacancy (neutral, and +2) or a proton at each O, or a hydride beside each metal atom, relaxed, undid that and relaxed again, and kept any form that was over 0.04 eV lower with no O–O or metal–metal bond. A wider search can still find lower ones. A sputtered or ALD film isn't made so, and its structure may differ.", "definitions": "The gap is from the highest filled level to the lowest empty one. The former is a localised tail state, so it isn't a Tauc gap. An edge's zero is the electrostatic potential within 0.5 Å of the O nuclei, less the free atom's, as a mean. It depends on the PAW datasets, so only changes between films in one method mean anything. Those aren't band offsets, since the zero moves with O's neighbours, as a core level does. The mass is the mean of three at the conduction band's minimum, with no carriers. The ions' part is harmonic and at fixed strain, and one soft mode can raise it greatly, so a film's is its cells' median. A metal atom is bonded to each O within 2.65 Å for In, 2.4 for Ga and 2.5 for Zn. The number of atoms that a state is spread over is the inverse of the sum of their shares' squares. Bragg strength is the mean of the three largest |⟨exp(ik·r)⟩|², and crystal-like atoms are counted by Steinhardt's q₆, each for the more ordered of the cations and the anions. A cell that passed 0.35 or 25% was dropped.", "known_errors": "In one cell of InGaZnO₄, Γ alone gave gaps within 0.05 eV (1.1%) of this mesh's in r²SCAN, TASK, HSE06, PBE0, DD-RSH-CAM and G₀W₀, and finer meshes raised r²SCAN's ε∞ by 0.4%. G₀W₀'s gap there, at Γ, was 21% wider from HSE06 than from r²SCAN. Before any ageing, eight cells of InGaZnO₄ that were three times as large had mean gaps at Γ 11 ± 4% narrower in r²SCAN and 7 ± 2% in HSE06 than eight of this size (with standard errors). So the gap isn't converged in size, probably since a larger cell holds a deeper tail state. In r²SCAN those cells were 1.3 ± 0.8% denser, and their mean bonds 0.1 to 0.2% longer. For ten cells drawn at random across the films, r²SCAN in VASP (at 600 eV, with its own PAW datasets) gave gaps at Γ 1.2 to 2.7% narrower than our DFT code's, and pressures of 0.8 to 1.1 GPa, which our DFT code's stiffnesses turn into 0.8 to 1.2% more volume. With harder datasets, at 750 eV and Γ alone, one of them had −0.6 GPa.", "lab_check": "Against measured films, r²SCAN's densities of InGaZnO₄, In₂O₃ and Ga₂O₃ were 2.3% off and the peaks of six bond lengths 0.9% (root mean squares), within our bars of 5 and 2%. Ten measured gaps, of eight compositions from In:Ga:Zn 1:0:1 to Ga₂O₃, were compared with the nearest of ours. On average HSE06's were 21% too narrow, which misses our bar of 15%, r²SCAN's 56%, TASK's 25% and those of G₀W₀ on r²SCAN 6%, while HISS's were 8% too wide, DD-PBE0's 9% and DD-RSH-CAM's 34%. A measured gap is an extrapolated onset, which leaves out the tail states that set these. HSE06's changes with composition were off by 18% of the measured changes (0.14 eV), within our bar of 50%. With no bar set, for InGaZnO₄ and Ga₂O₃ the root of DD-PBE0's ε∞ was 3 to 5% under the refractive index at 620 to 980 nm, and that ε∞ with the ions' part was 1 and 10% over the static permittivity. The masses and edges weren't checked.", "network_in_r²SCAN": {"percent_of_atoms_by_their_number_of_bonds": {"In": {"4": 4, "5": 44, "6": 51, "7": 0}, "Ga": {"4": 70, "5": 28, "6": 2}, "Zn": {"3": 3, "4": 71, "5": 24, "6": 2}, "O": {"3": 60, "4": 40, "5": 1}}, "bonds'_quartiles_Å": {"In–O": [2.103, 2.152, 2.233], "Ga–O": [1.84, 1.869, 1.913], "Zn–O": [1.939, 1.992, 2.057]}, "percent_of_linked_polyhedra_that_share": {"a corner": 80, "an edge": 19, "a face": 0}, "radius_of_a_cell's_widest_void_to_the_nuclei_Å": 2.6, "Bragg_strength": 0.16, "percent_of_crystal-like_atoms": 2, "mean_Bader_charges_e": {"In": 1.95, "Ga": 1.95, "Zn": 1.32, "O": -1.3}}, "edge_states_in_HSE06": {"highest_filled": {"atoms_that_it_is_spread_over": 10, "percent_on": {"In": 2, "Ga": 1, "Zn": 10, "O": 86}}, "lowest_empty": {"atoms_that_it_is_spread_over": 145, "percent_on": {"In": 26, "Ga": 14, "Zn": 8, "O": 52}}}, "warnings_on_these_values": ["permittivities: soft_polar_mode (in 7 of 8 cells)"], "values": {"gap, in eV": {"mean": {"r²SCAN": 1.39, "TASK": 2.37, "HSE06": 2.51, "HISS": 3.44, "DD-PBE0": 3.48, "DD-RSH-CAM": 4.27, "G₀W₀ on r²SCAN": 2.97}, "standard_deviation_over_cells": {"r²SCAN": 0.12, "TASK": 0.15, "HSE06": 0.12, "HISS": 0.11, "DD-PBE0": 0.12, "DD-RSH-CAM": 0.1, "G₀W₀ on r²SCAN": 0.15}}, "valence edge against a reference at the O atoms, in eV": {"mean": {"r²SCAN": -10.16, "TASK": -10.66, "HSE06": -10.99, "HISS": -12.02, "DD-PBE0": -11.61, "DD-RSH-CAM": -12.42}, "standard_deviation_over_cells": {"r²SCAN": 0.12, "TASK": 0.14, "HSE06": 0.12, "HISS": 0.12, "DD-PBE0": 0.12, "DD-RSH-CAM": 0.1}}, "conduction edge against a reference at the O atoms, in eV": {"mean": {"r²SCAN": -8.77, "TASK": -8.29, "HSE06": -8.48, "HISS": -8.58, "DD-PBE0": -8.13, "DD-RSH-CAM": -8.15}, "standard_deviation_over_cells": {"r²SCAN": 0.03, "TASK": 0.05, "HSE06": 0.04, "HISS": 0.04, "DD-PBE0": 0.04, "DD-RSH-CAM": 0.04}}, "electron's effective mass, in m₀": {"mean": {"r²SCAN": 0.238, "TASK": 0.294, "HSE06": 0.262}, "standard_deviation_over_cells": {"r²SCAN": 0.007, "TASK": 0.007, "HSE06": 0.006}}, "optical permittivity ε∞": {"mean": {"r²SCAN": 3.99, "DD-PBE0": 3.6}, "standard_deviation_over_cells": {"r²SCAN": 0.08, "DD-PBE0": 0.08}}, "ions' part of the static permittivity": {"median": {"r²SCAN": 8.9}, "standard_deviation_over_cells": {"r²SCAN": 1.1}}, "density, in g/cm³": {"mean": {"r²SCAN": 5.88}, "standard_deviation_over_cells": {"r²SCAN": 0.13}}, "mean In–O bond, in Å": {"mean": {"r²SCAN": 2.181}, "standard_deviation_over_cells": {"r²SCAN": 0.01}}, "mean Ga–O bond, in Å": {"mean": {"r²SCAN": 1.888}, "standard_deviation_over_cells": {"r²SCAN": 0.013}}, "mean Zn–O bond, in Å": {"mean": {"r²SCAN": 2.015}, "standard_deviation_over_cells": {"r²SCAN": 0.018}}, "mean number of bonds of In": {"mean": {"r²SCAN": 5.48}, "standard_deviation_over_cells": {"r²SCAN": 0.14}}, "mean number of bonds of Ga": {"mean": {"r²SCAN": 4.32}, "standard_deviation_over_cells": {"r²SCAN": 0.13}}, "mean number of bonds of Zn": {"mean": {"r²SCAN": 4.25}, "standard_deviation_over_cells": {"r²SCAN": 0.14}}, "mean number of bonds of O": {"mean": {"r²SCAN": 3.41}, "standard_deviation_over_cells": {"r²SCAN": 0.04}}}, "run_times": ["single points in r²SCAN, TASK, HSE06, HISS, DD-PBE0, DD-RSH-CAM, with the search for lower states, in our DFT code, 8 runs (168 atoms): 189 to 221 s each on one H200.", "G₀W₀ on r²SCAN, in our DFT code, 8 runs (168 atoms): 34 to 48 s each on one H200.", "effective masses by perturbation theory, in r²SCAN, TASK and HSE06, in our DFT code, 8 runs (168 atoms): 21 to 30 s each on one H200.", "permittivities by perturbation theory, in r²SCAN and then DD-PBE0, in our DFT code, 8 runs (168 atoms): 160 to 188 s each on one H200."]}